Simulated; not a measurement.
{"formula": "MgHg3S4", "space_group": "P-43m", "property": "point defect", "of": {"defect": "S vacancy"}, "method": {"name": "HSE06 supercell at one k-point, with the atoms held where r²SCAN+rVV10 left them after a search in PBEsol, and corrected for its size", "program": "VASP 6.6.1, with our DFT code for the band gap and the permittivities, and pydefect 0.10.1 for the correction", "known_error": "Seven anion vacancies' levels were 0.5 eV from measured ones on average."}, "notes": ["Charges from +2 to −2 were calculated, in a supercell of 48 atoms whose images lie 10.1 Å apart. There, at one mean-value k-point, away from Γ, VASP relaxed 13 defect structures with PBEsol, and then, with r²SCAN+rVV10, the best at each charge that the defect held. A relaxation stops, often at its first step in the second functional, once it is predicted to gain under 4 meV more in the first or 8 meV in the second, and that gain is counted. One that runs out of steps may have up to 50 meV left. The size correction (after Kumagai and Oba) uses a static permittivity of 16.6.", "The remaining notes are on the crystal's structure and ground state.", "Without spin–orbit coupling, a narrow gap in r²SCAN+rVV10 of a compound of Sb, Te, Hg or Tl can be too wide as well as too narrow."], "structure": {"cell": {"a": 5.83}, "sites": [["Mg", "1a", 0, 0, 0], ["Hg", "3c", 0, 0.5, 0.5], ["S", "4e", 0.2422, 0.2422, 0.2422]], "relaxed_in": "r²SCAN+rVV10", "starting_structure": "a calculated one from the Alexandria database"}, "values": {"host_band_gap_eV": 1.37, "stable_charges": [2, 0], "transition_levels": [{"charges": "+2/0", "above_valence_band_eV": 1.24, "below_conduction_band_eV": 0.13}]}, "ground_state": {"method": "r²SCAN+rVV10", "program": "our DFT code", "energy_above_hull_meV_per_atom": 54, "magnetic_order": "none"}, "notes_on_the_results": {"notes": ["VASP then ran HSE06 on four of the defect's structures and on the perfect cell, with the atoms held. Those are the states that were stable in r²SCAN or might become so, and the hybrid hasn't tested any other charge. The valence-band top is the perfect cell's highest level, moved by r²SCAN's step from its k-point to the true top, and the gap of 1.4 eV is HSE06's by our DFT code. These values leave out spin–orbit coupling, which narrows the ground state's gap by 0.03 eV.", "As the Fermi level rises through the gap, the defect's charge goes from +2 to 0. (+2/0) lies 1.24 eV above the valence-band top and 0.13 eV below the conduction-band bottom. It takes more than one electron at once (negative U), and there the charge +1 lies 0.10 eV higher by a hydrogen-like estimate. No negative state was found to be stable in the gap.", "Counting from the valence-band top, the study from r²SCAN+rVV10's energies, in the same gap, has (+2/0) at 0.92 eV.", "At a charge of +2, its nearest Mg (at first 2.45 Å away) moves about 0.55 Å outwards, and its 3 nearest Hg (at first 2.55 Å away) move about 0.6 Å outwards. At a charge of 0, its nearest Mg (at first 2.45 Å away) moves about 0.5 Å outwards, and its 3 nearest Hg (at first 2.55 Å away) move about 0.65 Å inwards."]}, "run_times": {"this_property": ["Our DFT code, r²SCAN single point, 2 runs (8 atoms): 7 s (54 k-points) and 13 s (256 k-points) on 4 vCPUs (Intel Xeon).", "Our DFT code, r²SCAN single point with band energies, 2 runs (8 atoms, 108 k-points): 5 s (bands at 3 k-points) and 9 s (bands at 51 k-points) on 4 vCPUs.", "Our DFT code, HSE06 single point (8 atoms, 5×5×5 k-mesh): 22 s on 16 vCPUs (AMD EPYC).", "Our DFT code, r²SCAN single point with band energies (8 atoms, 5×5×5 k-mesh, bands at 4 k-points): 6 s on 4 vCPUs (AMD EPYC).", "Our DFT code, r²SCAN DFPT Γ-point phonons, permittivity and Born charges with their ground state (8 atoms, 108 k-points, 9×9×9 k-mesh for the density and further k-points of its own for the field's response): 50 s on 16 vCPUs (AMD EPYC).", "pydefect, finite-size charge corrections, 18 runs: 2 to 4 s each on 4 vCPUs, summing to 46 s.", "Its runs, timed or not, include those on the perfect crystal, and the semilocal search for the defect's structures."]}}